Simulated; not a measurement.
{"formula": "Ca2Pd3ZnSn4", "space_group": "P-4m2", "property": "orbital make-up of the electronic states", "method": {"name": "r²SCAN, with Löwdin's projections of the states", "program": "our DFT code", "known_error": "In our tests on 61 crystals, our DFT code and VASP agreed within 0.05 eV on a centre and 1 point on a share nine times in ten, but another choice of orbitals often changes a share by 10 to 60% of itself, and typically moves a centre by 0.1 eV, or by 0.3 for an early metal's d and 0.7 for a metal's p."}, "notes": ["Our DFT code projects the states on free atoms' orbitals, made orthogonal by Löwdin's method, and our own script averages over energy, so counts and shares are approximate.", "A shell's centre is the mean energy of the middle 80% of its filled states, over all its element's atoms, and its marks are the means around their 10% and 90% points. Its count includes its share of the bonds, so a formally empty shell has one too.", "In our tests against measurement (in arXiv:1505.05245 and arXiv:2007.11150), r²SCAN put the d states of Zn and Cd 1.6 to 3.2 eV too high.", "Energies are from the Fermi level, and states are counted down to −12 eV, or −17 for Zn 3d, Sn 5s and Sn 5p. A shell may have gaps between its marks, so its centre is a mean and needn't be a level. Weight in a distant band can pull a mark far out, and the centre too.", "Densities of states are of both spins, and are converged to about 5%, except beside narrow peaks and in dips. Those at the Fermi level are averaged over about 0.1 eV, so beside a steep edge they take in its tail.", "The rest of the states lies in shells that aren't named, such as most elements' outer s, or in no orbital, as between the atoms. Most metals' empty p shells aren't projected on, so their neighbours' counts and shares take in part of that weight.", "The empty d shell of Ca is projected on for the shares, and not for the counts.", "The d shell of Ca is wide enough to take in part of the neighbours' states, so its weight at the Fermi level can be too high.", "These states are calculated without spin–orbit coupling, which would split Sn 5p."], "values": {"filled_shells": {"Pd 4d": {"electrons_per_atom": 9.4, "centre_eV": -3.36, "lower_mark_eV": -4.6, "upper_mark_eV": -1.9}, "Zn 3d": {"electrons_per_atom": 10.0, "centre_eV": -7.52, "lower_mark_eV": -7.9, "upper_mark_eV": -7.2}, "Sn 5s": {"electrons_per_atom": 1.5, "centre_eV": -7.6, "lower_mark_eV": -9.7, "upper_mark_eV": -2.2}, "Sn 5p": {"electrons_per_atom": 3.2, "centre_eV": -2.84, "lower_mark_eV": -6.0, "upper_mark_eV": -0.5}}, "states_at_the_fermi_level_per_eV_per_atom": 0.42, "mean_states_per_eV_per_atom_in_ranges_from_the_fermi_level": {"−1.5 to 0 eV": 0.49, "−0.3 to 0 eV": 0.44, "0 to 0.3 eV": 0.41, "0 to 1.5 eV": 0.34}, "shares_at_the_fermi_level_percent": {"Sn 5p": 50, "Pd 4d": 17, "Ca 3d": 17, "Sn 5s": 6, "the rest": 10}, "states_at_the_fermi_level_per_eV_per_atom_of_its_element": {"Ca 3d": 0.35, "Pd 4d": 0.24, "Zn 3d": 0.014, "Sn 5s": 0.059, "Sn 5p": 0.53}}, "structure": {"cell": {"a": 4.45, "c": 11.272}, "sites": [["Ca", "2g", 0, 0.5, 0.2445], ["Pd", "1a", 0, 0, 0], ["Pd", "2g", 0, 0.5, 0.6341], ["Zn", "1b", 0.5, 0.5, 0], ["Sn", "1c", 0.5, 0.5, 0.5], ["Sn", "1d", 0, 0, 0.5], ["Sn", "2g", 0, 0.5, 0.866]], "relaxed_in": "r²SCAN", "starting_structure": "a calculated one from the Alexandria database"}, "ground_state": {"method": "r²SCAN", "program": "our DFT code", "energy_above_hull_meV_per_atom": 59, "magnetic_order": "none"}, "notes_on_the_results": {"notes": ["Within 1.5 eV of the Fermi level the density of states, per eV and atom and averaged over about 0.1 eV, is highest (0.53) at the lower end of that range. Within 1.5 eV of the Fermi level it is lowest (0.28) at +1.40 eV."]}, "run_times": {"this_property": ["Our DFT code, r²SCAN single point with density of states, 2 runs (10 atoms, 256 k-points, 1,350-point k-mesh for the density of states): 55 to 78 s each on 16 vCPUs (Intel Xeon).", "Of these, the runs added for the analysis of the shells (methods run: r²SCAN) used 15 vCPU-minutes.", "Of these, the runs added for the analysis of the Fermi level (methods run: r²SCAN) used 21 vCPU-minutes.", "A calculation may also rest on runs that weren't added for it."]}}